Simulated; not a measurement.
{"formula": "TaIrZn", "space_group": "P-62m", "property": "electric field gradients and quadrupole couplings", "method": {"name": "r²SCAN", "program": "dft", "known_error": "These runs use's own PAW data, which differ from the ground state's."}, "notes": ["The gradients are for atoms at rest. Vzz is the tensor's principal value of largest size. A coupling is the size of eQVzz/h, for the isotope's tabulated quadrupole moment Q (Stone, IAEA, INDC(NDS)-0833, 2021). A site's number counts its element's sites in the structure's order.", "Spin–orbit coupling is left out, which can move the gradients at and beside Ta and Ir. In our tests it moved some heavy elements' by next to nothing, and Bi's in Bi₂Se₃ by over half."], "caution": "Some of these results are doubtful; see the notes after them.", "values": {"sites": {"Ta": {"Vzz_1e21_V_per_m2": -8.63, "asymmetry": 0.97, "isotope": "181Ta", "quadrupole_coupling_size_MHz": 662, "highest_NQR_line_MHz": 128}, "Ir1": {"Vzz_1e21_V_per_m2": 20.3, "asymmetry": 0.0, "Vzz_axis": "along c (towards a neighbouring Ir)", "isotope": "191Ir", "quadrupole_coupling_size_MHz": 401, "highest_NQR_line_MHz": 200}, "Ir2": {"Vzz_1e21_V_per_m2": 8.75, "asymmetry": 0.0, "Vzz_axis": "along c (towards a neighbouring Ir)", "isotope": "191Ir", "quadrupole_coupling_size_MHz": 173, "highest_NQR_line_MHz": 86.3}, "Zn": {"Vzz_1e21_V_per_m2": 3.33, "asymmetry": 0.58, "isotope": "67Zn", "quadrupole_coupling_size_MHz": 9.82, "highest_NQR_line_MHz": 2.78}}}, "structure": {"cell": {"a": 7.37, "c": 2.908}, "sites": [["Ta", "3f", 0.3678, 0, 0], ["Ir", "1a", 0, 0, 0], ["Ir", "2d", "1/3", "2/3", 0.5], ["Zn", "3g", 0.7067, 0, 0.5]], "relaxed_in": "r²SCAN", "starting_structure": "a calculated one from the Alexandria database"}, "ground_state": {"method": "r²SCAN", "program": "dft", "energy_above_hull_meV_per_atom": 35, "magnetic_order": "none"}, "notes_on_the_results": {"notes": ["By Löwdin's projections in the DFT code, Ir1's d orbitals hold 8.20 electrons, and dxy + dx²−y² − (dxz + dyz)/2 − dz² is −0.01, with z along the axis of Vzz; Ir2's d orbitals hold 8.02 electrons, and dxy + dx²−y² − (dxz + dyz)/2 − dz² is +0.10, with z along the axis of Vzz. These counts move charge from anions to cations, so they compare only between sites with like neighbours, and to about 0.03 electron. A positive imbalance makes Vzz more positive, but uneven p orbitals, which aren't counted, often outweigh it.", "The gradient at Ir1 and Ir2 is less sure than the known error says.", "At Ta and Zn, a coarser mesh of k-points may change the gradient by up to a quarter, or by 0.04 × 10²¹ V/m² where it is small.", "Where the asymmetry is near 1, Vzz's sign and axis say little.", "The remaining notes are on the crystal's structure and ground state.", "The crystal lies 35 meV per atom above another structure of this formula, one from Alexandria in space group Cmcm."]}, "run_times": {"this_property": ["r²SCAN single point with electric field gradients (9 atoms, 3,388 k-points): 71 s on 4 vCPUs (AMD EPYC).", "r²SCAN single point with electric field gradients on a coarser k-mesh as a check (9 atoms, 1,782 k-points): 4.0 min on 4 vCPUs (Intel Xeon).", "r²SCAN single point (9 atoms, 833 k-points): 46 s on 4 vCPUs (Intel Xeon).", "Together these used 24 vCPU-minutes."]}}